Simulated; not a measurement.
{"material": "Pt₂Ga₃ on InGaP₂(001)", "family": "metallic compounds on III–V and II–VI semiconductors", "design": {"semiconductor": "InGaP2", "face": "(001)", "contact": "Pt2Ga3"}, "name": "Pt₂Ga₃ on InGaP₂(001)", "semiconductor": "InGaP2", "semiconductor_face": "(001)", "contact": "Pt2Ga3", "contact_structure": "relaxed from COD 7221119", "contact_space_group": "P-3m1", "spin": "none, so any magnetic order is left out", "terminating_element": null, "segregated_element": null, "method": "Periodic cells of alternating semiconductor and contact, each with two interfaces and its own orientation of the contact, which takes the strain. The learned potential PET-MAD chose each cell's endings and arrangement. Our DFT code then relaxed all but the semiconductor's middle in r²SCAN (PAW, 480 eV). A barrier joins r²SCAN's Fermi level to the bulk's HSE06 band edges through the electrostatic potential in that middle, with spin–orbit coupling in the valence edge. It and the interface energy are means of the cell's two interfaces. The interface energy is against the bulk semiconductor and the strained contact, whose strain energy is the learned potential's, at the chemical potentials given, which are in the middle of any range that is left free, and against the pure element for any added atoms. That with no reservoir has each cell at the potentials that favour it least, of those that the two crystals allow with the difference between the two mixed elements held as given. A relaxation has settled once its forces are under 0.12 eV/Å and the next step promises under 0.03 eV, or once they are under 0.35 eV/Å and two steps have gained under 0.03 eV.", "check_against_measurements": {"summary": "This method failed its comparison with measurements on such contacts. Against 47 published barriers of cleanly laid contacts on III–V crystals, nearly all pure metals and two on an antimony-covered face, it was 0.30 eV off (root mean square), and 0.19 eV too low on average. The difference between two contacts on one crystal was 0.22 eV off, which is worse than the 0.17 eV of predicting none, though the difference between two semiconductors under one metal did beat that. These compounds, the ordered alloys and interface energies are unchecked. So these values are this method's, and aren't known to be a real contact's.", "properties": {}}, "notes": ["with one cell, the barrier is that of the arrangement found, and another search could give a different one", "every interface is clean and at 0 K; the search lets the outer 3 to 4 Å of each crystal mix, which for a reactive metal can take up most or all of the contact, as that may be only 11 Å thick", "the search is short and can miss the lowest arrangement, and the barriers have no image lowering or band bending", "the k-mesh is shifted to leave out the zone's centre, so states at a band's very edge aren't sampled; a negative barrier means that the Fermi level lies in the band, and its size is rough", "VASP supplied the band edges' small steps from the k-mesh to the true extrema, and the spin–orbit shift", "the two mixed elements' chemical potentials differ as the energies of formation of InP and GaP do, or as nearly as the contact allows", "InGaP₂ is an ordered crystal, which stands for the alloy with equal parts"], "caution": "Some of these results are doubtful; see the notes after them.", "electron_barrier_eV": 0.91, "hole_barrier_eV": 0.83, "hse06_band_gap_eV": 1.73, "interface_energy_J_per_m2": 0.86, "interface_energy_with_no_reservoir_J_per_m2": 1.07, "values_are": "means over the cells", "cells_without_a_result": 0, "barrier_standard_error_eV": 0.14, "barrier_standard_error_is": "from the 0.14 eV by which such a contact's cells usually scatter", "chemical_potentials_against_the_elements_eV": {"In": -0.35, "Ga": -0.64, "P": -0.35, "Pt": -0.64}, "cells": [{"contact_face": "(01-11)", "contact_strains_percent": [-0.7, -1.1], "area_angstrom2": 80.1, "formula": "Ga56In23P46Pt26", "electron_barrier_eV": 0.91, "hole_barrier_eV": 0.83, "interface_energy_J_per_m2": 0.86, "k_mesh": [4, 4, 1], "largest_force_eV_per_angstrom": 0.068, "relaxation_settled": true, "thickest_mixed_layer_angstrom": 0.2, "contact_atoms": 62, "contact_atoms_over_3.6_angstrom_from_the_semiconductors": 41, "structure_from_the_learned_potential": {"lattice_angstrom": [[4.002, 8.004, 0.0], [-8.004, 4.002, 0.0], [-1.971, 4.306, 38.386]], "species": ["Pt", "Pt", "Pt", "Pt", "Ga", "Ga", "Pt", "Ga", "Pt", "Pt", "Ga", "Ga", "Pt", "Ga", "Ga", "Ga", "Ga", "P", "P", "P", "P", "P", "In", "In", "In", "In", "In", "P", "P", "P", "P", "P", "Ga", "Ga", "Ga", "Ga", "Ga", "P", "P", "P", "P", "P", "In", "In", "In", "In", "In", "P", "P", "P", "P", "P", "Ga", "Ga", "Ga", "Ga", "Ga", "P", "P", "P", "P", "P", "In", "In", "In", "In", "In", "P", "P", "P", "P", "P", "Ga", "Ga", "Ga", "Ga", "Ga", "P", "P", "P", "P", "P", "In", "In", "In", "In", "In", "P", "P", "P", "P", "P", "Ga", "Ga", "Ga", "Ga", "Ga", "P", "P", "P", "P", "P", "P", "In", "In", "Pt", "In", "Pt", "Pt", "Ga", "Ga", "Ga", "Pt", "Pt", "Pt", "Ga", "Ga", "Ga", "Ga", "Ga", "Ga", "Pt", "Pt", "Pt", "Ga", "Ga", "Ga", "Pt", "Pt", "Pt", "Ga", "Ga", "Ga", "Ga", "Ga", "Ga", "Pt", "Pt", "Pt", "Ga", "Ga", "Ga", "Pt", "Pt", "Pt", "Ga", "Ga", "Ga", "Ga", "Ga", "Ga"], "cartesian_positions_angstrom": [[1.474, 5.306, -16.565], [-2.685, 4.068, -16.348], [0.349, 1.174, -15.067], [0.088, 7.347, -15.1], [-2.148, 8.387, -15.034], [-6.054, 7.172, -14.646], [-3.67, 6.228, -14.381], [-1.806, 2.466, -14.451], [-4.445, 9.228, -14.566], [-4.294, 2.28, -14.436], [-2.721, 10.953, -13.989], [1.264, 5.688, -13.637], [-0.008, 3.569, -12.962], [-3.914, 4.234, -12.805], [0.031, 8.433, -12.8], [-3.981, 7.828, -12.512], [-0.011, 1.024, -12.534], [-1.906, 3.979, -11.5], [-6.015, 4.034, -11.536], [1.91, 3.873, -11.407], [2.014, 8.059, -11.505], [-1.911, 8.041, -11.394], [2.002, 5.988, -9.957], [-1.918, 5.97, -9.919], [-2.024, 10.061, -9.887], [-2.061, 2.035, -9.868], [-6.005, 5.957, -9.772], [-4.028, 10.023, -8.355], [-3.934, 5.987, -8.34], [0.04, 6.015, -8.336], [-4.038, 2.029, -8.312], [-0.047, 1.988, -8.305], [-3.987, 4.014, -7.0], [-3.99, 8.008, -7.046], [-0.022, -0.002, -7.008], [0.019, 4.009, -7.025], [-0.01, 8.013, -7.028], [-6.006, 4.004, -5.719], [2.02, 3.998, -5.725], [1.985, 8.003, -5.71], [-1.981, 4.004, -5.712], [-2.005, 8.005, -5.722], [-2.001, 10.005, -4.164], [-6.003, 6.003, -4.164], [2.001, 6.003, -4.164], [-2.001, 2.001, -4.164], [-2.001, 6.003, -4.164], [0.0, 10.005, -2.616], [-4.002, 6.003, -2.616], [-4.002, 10.005, -2.616], [0.0, 2.001, -2.616], [0.0, 6.003, -2.616], [-4.002, 4.002, -1.308], [-4.002, 8.004, -1.308], [0.0, 0.0, -1.308], [0.0, 4.002, -1.308], [0.0, 8.004, -1.308], [-6.003, 4.002, 0.0], [2.001, 4.002, 0.0], [2.001, 8.004, 0.0], [-2.001, 4.002, 0.0], [-2.001, 8.004, 0.0], [-2.001, 10.005, 1.549], [-6.003, 6.003, 1.549], [2.001, 6.003, 1.549], [-2.001, 2.001, 1.549], [-2.001, 6.003, 1.549], [0.0, 10.005, 3.098], [-4.002, 6.003, 3.098], [-4.002, 10.005, 3.098], [0.0, 2.001, 3.098], [0.0, 6.003, 3.098], [-4.002, 4.002, 4.406], [-4.002, 8.004, 4.406], [0.0, 0.0, 4.406], [0.0, 4.002, 4.406], [0.0, 8.004, 4.406], [-6.001, 3.976, 5.729], [1.997, 3.998, 5.708], [2.0, 7.995, 5.711], [-2.005, 3.987, 5.712], [-1.989, 8.029, 5.71], [-1.978, 6.014, 7.218], [-6.051, 5.997, 7.246], [-2.061, 1.984, 7.261], [2.028, 5.995, 7.26], [-1.95, 9.997, 7.318], [-4.003, 5.999, 8.737], [-0.062, 1.973, 8.784], [0.01, 6.082, 8.782], [-3.978, 9.896, 8.834], [-3.976, 2.014, 8.954], [-0.067, 4.058, 9.984], [3.928, 7.923, 10.051], [-3.91, 4.119, 10.146], [-3.898, 7.878, 10.158], [-0.024, 7.982, 10.283], [-6.078, 7.801, 11.284], [-6.004, 4.058, 11.374], [-1.922, 4.398, 11.488], [2.078, 7.799, 11.509], [-2.026, 7.908, 11.657], [-6.748, 5.945, 12.264], [-1.746, 2.111, 12.44], [-2.942, 10.028, 13.072], [-1.612, 6.054, 13.208], [0.95, 5.033, 13.319], [2.583, 7.089, 13.818], [-5.593, 4.502, 13.826], [0.098, 7.685, 14.347], [-3.855, 6.248, 14.359], [0.1, 0.913, 14.634], [-2.328, 1.674, 14.979], [-2.296, 8.246, 15.034], [-6.389, 7.069, 15.041], [-1.108, 3.964, 15.093], [-4.699, 2.519, 15.077], [-4.797, 9.106, 15.28], [2.373, 7.523, 16.47], [-5.601, 4.902, 16.452], [-1.679, 6.342, 16.603], [-4.155, 7.002, 16.955], [-0.056, 8.34, 16.938], [-0.112, 1.712, 17.012], [-2.578, 2.394, 17.374], [1.401, 3.791, 17.401], [-2.586, 9.189, 17.311], [-5.008, 3.029, 17.982], [-1.014, 4.363, 17.837], [-4.973, 9.679, 18.048], [-7.477, 3.772, 18.361], [-3.48, 5.127, 18.463], [0.537, 6.418, 18.446], [-0.265, 2.312, 19.507], [-4.297, 7.562, 19.468], [-0.348, 8.833, 19.394], [-2.745, 3.026, 19.843], [1.188, 4.418, 20.016], [-2.777, 9.64, 19.981], [-5.204, 3.742, 20.552], [-1.201, 4.794, 20.781], [2.757, 6.453, 20.679], [-7.604, 4.33, 20.869], [-3.589, 5.69, 21.06], [0.244, 6.957, 21.094], [-2.031, 1.06, 21.295], [-6.141, 6.31, 21.38], [-2.186, 7.731, 21.556], [-3.337, 3.718, 22.909], [0.9, 4.817, 22.835], [-3.286, 9.602, 23.851]]}, "structure_relaxed_in_r2scan": {"lattice_angstrom": [[4.002, 8.004, 0.0], [-8.004, 4.002, 0.0], [-1.971, 4.33, 38.391]], "species": ["Pt", "Pt", "Pt", "Pt", "Ga", "Ga", "Pt", "Ga", "Pt", "Pt", "Ga", "Ga", "Pt", "Ga", "Ga", "Ga", "Ga", "P", "P", "P", "P", "P", "In", "In", "In", "In", "In", "P", "P", "P", "P", "P", "Ga", "Ga", "Ga", "Ga", "Ga", "P", "P", "P", "P", "P", "In", "In", "In", "In", "In", "P", "P", "P", "P", "P", "Ga", "Ga", "Ga", "Ga", "Ga", "P", "P", "P", "P", "P", "In", "In", "In", "In", "In", "P", "P", "P", "P", "P", "Ga", "Ga", "Ga", "Ga", "Ga", "P", "P", "P", "P", "P", "In", "In", "In", "In", "In", "P", "P", "P", "P", "P", "Ga", "Ga", "Ga", "Ga", "Ga", "P", "P", "P", "P", "P", "P", "In", "In", "Pt", "In", "Pt", "Pt", "Ga", "Ga", "Ga", "Pt", "Pt", "Pt", "Ga", "Ga", "Ga", "Ga", "Ga", "Ga", "Pt", "Pt", "Pt", "Ga", "Ga", "Ga", "Pt", "Pt", "Pt", "Ga", "Ga", "Ga", "Ga", "Ga", "Ga", "Pt", "Pt", "Pt", "Ga", "Ga", "Ga", "Pt", "Pt", "Pt", "Ga", "Ga", "Ga", "Ga", "Ga", "Ga"], "cartesian_positions_angstrom": [[1.498, 5.315, -16.634], [-2.696, 4.069, -16.376], [0.323, 1.213, -15.046], [0.08, 7.333, -15.165], [-2.142, 8.426, -15.053], [-6.065, 7.178, -14.616], [-3.669, 6.219, -14.425], [-1.815, 2.507, -14.425], [-4.465, 9.239, -14.586], [-4.278, 2.28, -14.457], [-2.734, 10.945, -14.112], [1.258, 5.69, -13.664], [-0.003, 3.568, -12.928], [-3.937, 4.244, -12.808], [0.046, 8.427, -12.832], [-3.996, 7.843, -12.531], [-0.003, 0.99, -12.525], [-1.93, 3.979, -11.508], [-6.012, 4.065, -11.51], [1.91, 3.843, -11.38], [2.018, 8.057, -11.502], [-1.904, 8.03, -11.419], [2.01, 5.972, -9.962], [-1.911, 5.968, -9.929], [-2.025, 10.055, -9.907], [-2.068, 2.032, -9.873], [-5.998, 5.957, -9.737], [-4.021, 10.011, -8.357], [-3.92, 5.982, -8.327], [0.045, 6.009, -8.337], [-4.044, 2.024, -8.313], [-0.055, 1.986, -8.299], [-3.987, 4.007, -6.998], [-3.986, 8.003, -7.044], [-0.027, -0.01, -7.012], [0.017, 4.005, -7.023], [-0.008, 8.006, -7.032], [-6.011, 4.004, -5.716], [2.019, 4.0, -5.721], [1.982, 8.002, -5.706], [-1.983, 4.003, -5.705], [-2.001, 8.005, -5.716], [-2.001, 10.005, -4.164], [-6.003, 6.003, -4.164], [2.001, 6.003, -4.164], [-2.001, 2.001, -4.164], [-2.001, 6.003, -4.164], [0.0, 10.005, -2.616], [-4.002, 6.003, -2.616], [-4.002, 10.005, -2.616], [0.0, 2.001, -2.616], [0.0, 6.003, -2.616], [-4.002, 4.002, -1.308], [-4.002, 8.004, -1.308], [0.0, 0.0, -1.308], [0.0, 4.002, -1.308], [0.0, 8.004, -1.308], [-6.003, 4.002, 0.0], [2.001, 4.002, 0.0], [2.001, 8.004, 0.0], [-2.001, 4.002, 0.0], [-2.001, 8.004, 0.0], [-2.001, 10.005, 1.549], [-6.003, 6.003, 1.549], [2.001, 6.003, 1.549], [-2.001, 2.001, 1.549], [-2.001, 6.003, 1.549], [0.0, 10.005, 3.098], [-4.002, 6.003, 3.098], [-4.002, 10.005, 3.098], [0.0, 2.001, 3.098], [0.0, 6.003, 3.098], [-4.002, 4.002, 4.406], [-4.002, 8.004, 4.406], [0.0, 0.0, 4.406], [0.0, 4.002, 4.406], [0.0, 8.004, 4.406], [-6.003, 3.98, 5.727], [1.996, 3.998, 5.706], [2.0, 7.992, 5.706], [-2.005, 3.992, 5.709], [-1.991, 8.026, 5.708], [-1.985, 6.014, 7.225], [-6.05, 5.999, 7.248], [-2.058, 1.982, 7.256], [2.026, 5.992, 7.261], [-1.947, 9.994, 7.317], [-4.009, 5.994, 8.741], [-0.061, 1.964, 8.781], [0.007, 6.078, 8.777], [-3.976, 9.887, 8.824], [-3.969, 2.022, 8.94], [-0.078, 4.046, 9.981], [3.942, 7.917, 10.039], [-3.907, 4.109, 10.155], [-3.902, 7.879, 10.157], [-0.016, 7.991, 10.255], [-6.095, 7.806, 11.283], [-6.013, 4.086, 11.368], [-1.927, 4.395, 11.491], [2.086, 7.804, 11.477], [-2.012, 7.946, 11.616], [-6.769, 5.97, 12.286], [-1.741, 2.106, 12.451], [-2.93, 10.041, 13.062], [-1.606, 6.104, 13.158], [0.936, 5.043, 13.334], [2.583, 7.082, 13.799], [-5.595, 4.537, 13.834], [0.088, 7.68, 14.359], [-3.811, 6.213, 14.364], [0.096, 0.895, 14.65], [-2.347, 1.673, 14.989], [-2.318, 8.27, 15.072], [-6.407, 7.107, 15.089], [-1.079, 3.947, 15.122], [-4.722, 2.483, 15.059], [-4.789, 9.094, 15.29], [2.381, 7.499, 16.44], [-5.611, 4.894, 16.442], [-1.676, 6.329, 16.6], [-4.16, 6.977, 16.953], [-0.039, 8.316, 16.953], [-0.137, 1.681, 17.02], [-2.595, 2.384, 17.374], [1.422, 3.733, 17.469], [-2.566, 9.131, 17.376], [-5.024, 3.035, 18.002], [-1.015, 4.348, 17.843], [-4.965, 9.702, 18.084], [-7.466, 3.756, 18.348], [-3.486, 5.139, 18.486], [0.549, 6.409, 18.427], [-0.262, 2.339, 19.493], [-4.295, 7.562, 19.472], [-0.315, 8.81, 19.399], [-2.732, 3.045, 19.816], [1.162, 4.461, 20.007], [-2.77, 9.599, 19.966], [-5.201, 3.763, 20.537], [-1.244, 4.866, 20.739], [2.754, 6.474, 20.685], [-7.609, 4.336, 20.826], [-3.629, 5.727, 21.142], [0.271, 6.938, 21.196], [-2.003, 1.102, 21.318], [-6.184, 6.34, 21.368], [-2.17, 7.754, 21.618], [-3.346, 3.749, 22.913], [0.886, 4.833, 22.824], [-3.278, 9.633, 23.847]]}}], "notes_on_the_results": {"notes": ["the search could add or remove atoms at the chemical potentials given, as if from a reservoir, and the interface energy includes what that gained; had the two crystals been their only source, with pure elements left over or the alloy's proportions shifted, the same cells would give 1.07 J/m², or less if those elements reacted in turn", "along (001) this ordered alloy is a stack of pure planes, and the search tried only three of each face's four endings, so which parent compound's layer meets the contact, and a surplus of up to a plane, may come from that limit or from only a slight preference"]}, "run_times": ["structure search with the learned potential PET-MAD, 2 runs (146 to 151 atoms): 712 to 807 s each on 16 vCPUs (AMD EPYC).", "r²SCAN relaxation in our DFT code (151 atoms): 113 s on 16 vCPUs (AMD EPYC).", "r²SCAN single point in our DFT code (151 atoms): 3,050 s on 16 vCPUs (Intel Xeon)."]}